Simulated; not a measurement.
{"formula": "Cs4AuI2Br", "space_group": "P2/m", "property": "Bader charges", "method": {"name": "r²SCAN+rVV10, with Bader's analysis of the density", "program": "our DFT code", "known_error": "In our tests on over 100 crystals, our DFT code's and VASP's mean charges of an element differed by 0.01 e in the median, and by about 0.3 e at most, in perchlorates, where our DFT code's match a calculation with all the electrons."}, "notes": ["A Bader charge is not an oxidation state: in a salt it's usually smaller, and in an alloy it also counts how the atoms share the space.", "Our own script averages the atoms' charges, and gives any maximum of the density on a bond between two like atoms of a non-metal or metalloid to those atoms.", "The values leave out spin–orbit coupling.", "The remaining notes are on the crystal's structure and ground state.", "In our tests on compounds of Rh, Ir, Pd, Pt or Au with oxygen or a halogen, the gap in r²SCAN+rVV10 was typically 30 to 50% narrower than HSE06's, which may itself be too wide."], "values": {"mean_charges_e": {"Cs": 0.81, "Au": -0.79, "I": -0.81, "Br": -0.84}, "mean_basin_volumes_Å3": {"Cs": 41.5, "Au": 52.5, "I": 63.0, "Br": 49.2}}, "structure": {"cell": {"a": 9.104, "b": 5.25, "c": 9.084, "beta": 109.45}, "sites": [["Cs", "2m", 0.2557, 0, 0.7687], ["Cs", "2n", 0.2436, 0.5, 0.2314], ["Au", "1a", 0, 0, 0], ["I", "1f", 0, 0.5, 0.5], ["I", "1g", 0.5, 0, 0.5], ["Br", "1e", 0.5, 0.5, 0]], "relaxed_in": "r²SCAN+rVV10", "starting_structure": "a calculated one from the Alexandria database"}, "ground_state": {"method": "r²SCAN+rVV10", "program": "our DFT code", "energy_above_hull_meV_per_atom": 63, "magnetic_order": "none"}, "notes_on_the_results": {"notes": ["The basins leave out 4% of the cell, where the density is under 0.001 electrons per bohr³."]}, "run_times": {"this_property": ["Our DFT code, r²SCAN+rVV10 single point with Bader charges (8 atoms, 96 k-points): 46 s on 4 vCPUs (Intel Xeon)."]}}